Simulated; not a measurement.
{"formula": "Ba2MgIn3", "space_group": "Cm", "property": "orbital make-up of the electronic states", "method": {"name": "r²SCAN, with Löwdin's projections of the states", "program": "our DFT code", "known_error": "In our tests on 61 crystals, our DFT code and VASP agreed within 0.05 eV on a centre and 1 point on a share nine times in ten, but another choice of orbitals often changes a share by 10 to 60% of itself, and typically moves a centre by 0.1 eV, or by 0.3 for an early metal's d and 0.7 for a metal's p."}, "notes": ["Our DFT code projects the states on free atoms' orbitals, made orthogonal by Löwdin's method, and our own script averages over energy, so counts and shares are approximate.", "A shell's centre is the mean energy of the middle 80% of its filled states, over all its element's atoms, and its marks are the means around their 10% and 90% points. Its count includes its share of the bonds, so a formally empty shell has one too.", "Energies are from the Fermi level, and states are counted down to −17 eV. A shell may have gaps between its marks, so its centre is a mean and needn't be a level. Weight in a distant band can pull a mark far out, and the centre too.", "Densities of states are of both spins, and are converged to about 5%, except beside narrow peaks and in dips. Those at the Fermi level are averaged over about 0.1 eV, so beside a steep edge they take in its tail.", "The rest of the states lies in shells that aren't named, such as most elements' outer s, or in no orbital, as between the atoms. Most metals' empty p shells aren't projected on, so their neighbours' counts and shares take in part of that weight.", "The empty d shell of Ba is projected on for the shares, and not for the counts.", "The d shell of Ba is wide enough to take in part of the neighbours' states, so its weight at the Fermi level can be too high.", "These states are calculated without spin–orbit coupling, which would split Ba 5p and In 5p."], "structure": {"cell": {"a": 12.278, "b": 5.233, "c": 8.648, "beta": 134.42}, "sites": [["Ba", "2a", 0, 0, 0], ["Ba", "2a", 0.0985, 0, 0.6012], ["Mg", "2a", 0.3827, 0, 0.2087], ["In", "2a", 0.3909, 0, 0.579], ["In", "2a", 0.7094, 0, 0.3938], ["In", "2a", 0.7124, 0, 0.0242]], "relaxed_in": "r²SCAN", "starting_structure": "a calculated one from the Alexandria database"}, "values": {"filled_shells": {"Ba 5p": {"electrons_per_atom": 6.0, "centre_eV": -13.94, "lower_mark_eV": -14.2, "upper_mark_eV": -13.8}, "In 5s": {"electrons_per_atom": 1.4, "centre_eV": -5.24, "lower_mark_eV": -6.9, "upper_mark_eV": -2.6}, "In 5p": {"electrons_per_atom": 2.8, "centre_eV": -1.61, "lower_mark_eV": -5.8, "upper_mark_eV": -0.3}}, "states_at_the_fermi_level_per_eV_per_atom": 0.46, "mean_states_per_eV_per_atom_in_ranges_from_the_fermi_level": {"−1.5 to 0 eV": 0.71, "−0.3 to 0 eV": 0.75, "0 to 0.3 eV": 0.33, "0 to 1.5 eV": 0.52}, "shares_at_the_fermi_level_percent": {"In 5p": 53, "Ba 5d": 36, "In 5s": 3, "the rest": 8}, "states_at_the_fermi_level_per_eV_per_atom_of_its_element": {"Ba 5d": 0.5, "In 5s": 0.024, "In 5p": 0.49}}, "ground_state": {"method": "r²SCAN", "program": "our DFT code", "energy_above_hull_meV_per_atom": 5, "magnetic_order": "none"}, "notes_on_the_results": {"notes": ["Within 1.5 eV of the Fermi level the density of states, per eV and atom and averaged over about 0.1 eV, is highest (0.98) at +1.25 eV. Within 1.5 eV of the Fermi level it is lowest (0.17) at +0.55 eV."]}, "run_times": {"this_property": ["Our DFT code, r²SCAN single point with density of states, 2 runs (6 atoms, 8×8×8 k-mesh, 15×15×15 k-mesh for the density of states): 82 s to 2.2 min each on 16 vCPUs (AMD EPYC).", "Of these, the runs added for the analysis of the shells (methods run: r²SCAN) used 36 vCPU-minutes.", "Of these, the runs added for the analysis of the Fermi level (methods run: r²SCAN) used 22 vCPU-minutes.", "A calculation may also rest on runs that weren't added for it."]}}